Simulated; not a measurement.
{"formula": "CaRhSbO6", "space_group": "P-31c", "property": "orbital make-up of the electronic states", "method": {"name": "r²SCAN, with Löwdin's projections of the states", "program": "our DFT code", "known_error": "In our tests on 61 crystals, our DFT code and VASP agreed within 0.05 eV on a centre and 1 point on a share nine times in ten, but another choice of orbitals often changes a share by 10 to 60% of itself, and typically moves a centre by 0.1 eV, or by 0.3 for an early metal's d and 0.7 for a metal's p."}, "notes": ["Our DFT code projects the states on free atoms' orbitals, made orthogonal by Löwdin's method, and our own script averages over energy, so counts and shares are approximate.", "A shell's centre is the mean energy of the middle 80% of its filled states, over all its element's atoms, and its marks are the means around their 10% and 90% points. Its count includes its share of the bonds, so a formally empty shell has one too.", "What a shell has below the lowest energy that is counted, as in the 2s bands of N, O and F, is left out, so its count can be short.", "Energies are from the Fermi level, and states are counted down to −12 eV, or −17 for Sb 5s. A shell may have gaps between its marks, so its centre is a mean and needn't be a level. Weight in a distant band can pull a mark far out, and the centre too.", "Densities of states are of both spins, and are converged to about 5%, except beside narrow peaks and in dips. Those at the Fermi level are averaged over about 0.1 eV, so beside a steep edge they take in its tail.", "The rest of the states lies in shells that aren't named, such as most elements' outer s, or in no orbital, as between the atoms. Most metals' empty p shells aren't projected on, so their neighbours' counts and shares take in part of that weight.", "The empty d shell of Ca is projected on for the shares, and not for the counts.", "The d shell of Ca is wide enough to take in part of the neighbours' states, so its weight at the Fermi level can be too high.", "These states are calculated without spin–orbit coupling, which would split Sb 5p.", "The remaining notes are on the crystal's structure and ground state.", "Without a U, r²SCAN can turn an insulating oxide or halide with moments into a metal.", "The magnetic orders were compared without spin–orbit coupling, which is strong on Rh, and can change which is lowest.", "r²SCAN can give a metal moments that are too large, or that the real one lacks, and can choose the wrong order."], "caution": "The crystal's structure or ground state is in some doubt; see the notes after the results.", "values": {"filled_shells": {"Rh 4d": {"electrons_per_atom": 6.7, "centre_eV": -4.08, "lower_mark_eV": -6.4, "upper_mark_eV": -0.6}, "Sb 5s": {"electrons_per_atom": 0.7, "centre_eV": -8.21, "lower_mark_eV": -8.6, "upper_mark_eV": -4.3}, "Sb 5p": {"electrons_per_atom": 1.0, "centre_eV": -5.19, "lower_mark_eV": -6.5, "upper_mark_eV": -2.5}, "O 2p": {"electrons_per_atom": 5.0, "centre_eV": -3.19, "lower_mark_eV": -6.2, "upper_mark_eV": -1.2}}, "states_at_the_fermi_level_per_eV_per_atom": 0.21, "mean_states_per_eV_per_atom_in_ranges_from_the_fermi_level": {"−1.5 to 0 eV": 0.46, "−0.3 to 0 eV": 0.29, "0 to 0.3 eV": 0.4, "0 to 1.5 eV": 0.15}, "shares_at_the_fermi_level_percent": {"Rh 4d": 49, "O 2p": 46, "Ca 3d": 1, "Sb 5p": 1, "Sb 5s": 1, "the rest": 2}, "states_at_the_fermi_level_per_eV_per_atom_of_its_element": {"Ca 3d": 0.025, "Rh 4d": 0.91, "Sb 5s": 0.013, "Sb 5p": 0.017, "O 2p": 0.14}}, "structure": {"cell": {"a": 5.205, "c": 10.005}, "sites": [["Ca", "2b", 0, 0, 0], ["Rh", "2c", "1/3", "2/3", 0.25], ["Sb", "2d", "2/3", "1/3", 0.25], ["O", "12i", 0.0052, 0.3676, 0.1429]], "relaxed_in": "r²SCAN", "starting_structure": "a calculated one from the Alexandria database"}, "ground_state": {"method": "r²SCAN", "program": "our DFT code", "energy_above_hull_meV_per_atom": 102, "magnetic_order": "ferromagnetic", "kind_of_order_is_decided_in_this_method": false}, "notes_on_the_results": {"notes": ["Within 1.5 eV of the Fermi level the density of states, per eV and atom and averaged over about 0.1 eV, is highest (0.85) at −1.25 eV. Within 1.5 eV of the Fermi level it is lowest (0.000) at the upper end of that range.", "The remaining notes are on the crystal's structure and ground state.", "The magnetic order is undecided, since the lowest states are too close to rank with confidence.", "A distortion to a lower symmetry strains the crystal by up to 0.5% and shifts atoms by up to 0.02 Å, which is averaged out in the structure that is given."]}, "run_times": {"this_property": ["Our DFT code, r²SCAN single point with density of states, 2 runs (18 atoms, 256 k-points, 1,575-point k-mesh for the density of states, spin-polarised): 1.9 to 2.0 min each on 16 vCPUs (AMD EPYC).", "Of these, the runs added for the analysis of the shells (methods run: r²SCAN) used 31 vCPU-minutes.", "Of these, the runs added for the analysis of the Fermi level (methods run: r²SCAN) used 33 vCPU-minutes.", "A calculation may also rest on runs that weren't added for it."]}}